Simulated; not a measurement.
{"formula": "BaGa2Sn6", "space_group": "P4/mmm", "property": "optical response and colour of a metal", "method": {"name": "r²SCAN", "program": "dft", "known_error": "In our tests on 21 metals, its reflectance near 633 nm missed the measured one by 4 percentage points in the median, but by 19 to 28 in copper, TiN and AuAl₂, and in an earlier test by 38 in VN."}, "notes": ["The spectrum is that of independent particles, without local fields or spin–orbit coupling. The free electrons' damping isn't calculated, but taken as 0.1 eV. The transitions between bands are smeared by 0.1 eV, and their lifetimes, which would smooth peaks and dips, are left out.", "A reflectance is a flat surface's at normal incidence, and the colour is that of its mirror reflection in daylight. They and ε are means over polarisations. The film is free-standing and has that mean ε, and the sunlight is AM1.5G. The sphere is far smaller than the wavelength, and a value for a range is a mean over photon energy.", "The lowest plasmon is taken as the first energy at which ε₁ rises through zero with an ε₂ under 2, or under 5 if that zero is sharp. The strongest peak of energy loss can lie far higher. Over 8 eV ε₁ often grazes zero, so the plasmon can be many eV wide, and another zero could have counted. Its energy hasn't been tested against measurement.", "The remaining notes are on the crystal's structure and ground state.", "r²SCAN puts grey tin, the reference for Sn, about 0.1 eV per atom too far below white tin, the metal (against the real difference in Mehl et al., arXiv:2010.07168). So a metal's formation energy can be about 0.1 eV too high for each Sn atom, as our fit to measured intermetallics also finds, with a wide scatter. That changes its energy above the hull only where elemental Sn is a competing phase."], "structure": {"cell": {"a": 4.843, "c": 10.434}, "sites": [["Ba", "1a", 0, 0, 0], ["Ga", "2h", 0.5, 0.5, 0.1222], ["Sn", "1b", 0, 0, 0.5], ["Sn", "1d", 0.5, 0.5, 0.5], ["Sn", "4i", 0, 0.5, 0.2773]], "relaxed_in": "r²SCAN", "starting_structure": "a calculated one from the Alexandria database"}, "values": {"unscreened_plasma_energy_of_free_electrons_eV": 5.27, "least_unscreened_plasma_energy_over_polarisations_eV": 4.43, "polarisation_of_plasmon_and_onset": "across c", "lowest_plasmon_eV": 12.3, "interband_onset_eV": null, "reflectance_percent": {"450 nm": 76, "550 nm": 77, "633 nm": 76, "650 nm": 76}, "permittivity_at_633_nm": {"ε1": -25, "ε2": 39}, "interband_ε2": {"0.5 eV": 123, "0.75 eV": 107, "1 eV": 66, "1.25 eV": 57, "1.5 eV": 48, "2 eV": 37, "3 eV": 15, "5 eV": 2.5}, "plasmonic_quality_−ε1/ε2_at_633_nm": 0.65, "colour_CIELAB": {"L*": 90, "a*": -1, "b*": 1, "C*": 1}, "sunlight_absorbed_by_an_opaque_piece_percent": 24, "daylight_through_a_10_nm_film_percent": 10, "width_of_hyperbolic_range_eV": 0.0, "absorption_of_a_small_sphere_in_water_um2_per_um3": {"400 to 700 nm": 7.1, "700 to 1350 nm": 2.3}, "mean_interband_ε2_from_800_to_2500_nm": 77}, "ground_state": {"method": "r²SCAN", "program": "dft", "energy_above_hull_meV_per_atom": 164, "magnetic_order": "none"}, "notes_on_the_results": {"notes": ["The free electrons' plasma energy is 5.27 eV (5.7 across c and 4.4 along c). The plasmon is given for light polarised across c, where the crystal conducts best. With the transitions between bands, the lowest plasmon lies at 12.30 eV, where that polarisation's ε₁ rises through zero and ε₂, with the free electrons' part, is 0.23.", "For light polarised across c, the ε₂ of the transitions between bands is already over 1 at 0.3 eV, the lowest energy that is looked at, so no onset is given. A clear window, in which it stays under 1 just above the plasmon, is looked for only where the plasmon lies under 5 eV.", "At 633 nm, depending on the polarisation, it reflects 78% across c and 74% along c, a contrast of 4 points.", "The absorption of a small sphere of it in water has no strong, clear peak between 0.5 and 5 eV, but rises to 80 μm² per μm³ by 5 eV. The sphere's plasmon needs ε₁ near −3.5 and a small ε₂.", "From 1.37 eV to 1.71 eV, ε₁ is negative for one polarisation and positive for another, and that is the widest of several such stretches. But to count as hyperbolic it has to be larger in size than ε₂ in both, and no such range is 0.05 eV wide. Within that stretch it comes nearest at 1.52 eV, where ε is −29 + 48i across c and 3.2 + 50i along c."]}, "run_times": {"this_property": ["r²SCAN single point with independent-particle optics (9 atoms, 294 k-points, 147-point k-mesh for the optics, 135 bands, k·p interpolation between the k-points): 71 s on 4 vCPUs (AMD EPYC)."]}}